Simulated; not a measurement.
{"series": "ZrO2 with n Ge on cation sites, in a cell of 32 formula units, as a (001) film at -2% strain", "what_changes": "the number n", "about": "These values are gathered from the members' own records, and the series may have further members that aren't given here. A pair of members is compared in the methods that have both. The methods disagree on it if two put it in opposite orders, each by more than any stated margin, and it's otherwise too close to tell if one is within that margin. Signs are counted likewise. A percentage is null where the mean size is within the margin. Agreement between methods doesn't show that they're right.", "quantities": [{"quantity": "the monoclinic (P2₁/c) phase's energy over that of the polar phase in the film's named orientation, in meV per formula unit", "methods_and_checks": ["DFT, from structures that the learned potential PET-MAD proposed. Each semilocal functional has its own relaxations, and any other method is a single point on those of r²SCAN+rVV10. A film is a bulk cell, strained from its own composition's stress-free polar phase. This phase takes its lowest orientation on that plane in r²SCAN+rVV10, while the polar one that it's set against isn't turned. The other methods mostly keep that orientation, which needn't be their lowest. The nearest checks against measurements follow, for r²SCAN+rVV10. The tetragonal phase's energy over the monoclinic's at 0 K, against the heats of that change in hot HfO2 and ZrO2: 28% too high on 2 values (mark 30%); the change is 98% off. This missed our marks. Whether the dopants with which one lab found a high remanent polarisation (Y, La, Sr, Ba, Nd, Sm and Er) favour polar over monoclinic HfO2, at 6.25%, more than those with a low one (Al, Ga, In, Mg, Co and Ni): 42 of 42 pairs go the right way. This met our marks. The order within either group wasn't tested. Which way HfO2's phases move with more Y, Sr, Ba, Mg or Ce, against experiment: 5 of 6 go the right way. This met our marks. The wrong one is Mg's."], "members": [{"member": "n = 0 (Zr32O64)", "r²SCAN+rVV10": -26.5, "r²SCAN": -41.6, "PBEsol": -42.6, "LDA": -28.9, "HSE06": -49.4, "RPA@r²SCAN": -27.8}, {"member": "n = 2 (Zr30Ge2O64)", "r²SCAN+rVV10": -28.4, "r²SCAN": -39.9, "PBEsol": -44.5, "LDA": -34.0, "HSE06": -49.7}], "agreement": {"margin": 2.0, "all methods": {"on_each_member's_sign": {"agree": 2, "disagree": 0}, "on_each_pair's_order": {"agree": 0, "disagree": 0, "too_close_to_tell": 1}}, "r²SCAN against r²SCAN+rVV10": {"on_each_member's_sign": {"agree": 2, "disagree": 0}, "on_each_pair's_order": {"agree": 0, "disagree": 0, "too_close_to_tell": 1}, "mean_difference": -13.3, "mean_absolute_difference_as_percent_of_the_mean_size": 48.5, "mean_absolute_difference_in_changes_between_members_as_percent_of_their_mean_size": null}, "PBEsol against r²SCAN+rVV10": {"on_each_member's_sign": {"agree": 2, "disagree": 0}, "on_each_pair's_order": {"agree": 0, "disagree": 0, "too_close_to_tell": 1}, "mean_difference": -16.1, "mean_absolute_difference_as_percent_of_the_mean_size": 58.7, "mean_absolute_difference_in_changes_between_members_as_percent_of_their_mean_size": null}, "LDA against r²SCAN+rVV10": {"on_each_member's_sign": {"agree": 2, "disagree": 0}, "on_each_pair's_order": {"agree": 0, "disagree": 0, "too_close_to_tell": 1}, "mean_difference": -4.0, "mean_absolute_difference_as_percent_of_the_mean_size": 14.6, "mean_absolute_difference_in_changes_between_members_as_percent_of_their_mean_size": null}, "HSE06 against r²SCAN+rVV10": {"on_each_member's_sign": {"agree": 2, "disagree": 0}, "on_each_pair's_order": {"agree": 0, "disagree": 0, "too_close_to_tell": 1}, "mean_difference": -22.1, "mean_absolute_difference_as_percent_of_the_mean_size": 80.5, "mean_absolute_difference_in_changes_between_members_as_percent_of_their_mean_size": null}}}, {"quantity": "the tetragonal (P4₂/nmc) phase's energy over that of the polar phase in the film's named orientation, in meV per formula unit", "methods_and_checks": ["DFT, from structures that the learned potential PET-MAD proposed. Each semilocal functional has its own relaxations, and any other method is a single point on those of r²SCAN+rVV10. A film is a bulk cell, strained from its own composition's stress-free polar phase. This phase takes its lowest orientation on that plane in r²SCAN+rVV10, while the polar one that it's set against isn't turned. The other methods mostly keep that orientation, which needn't be their lowest. The nearest checks against measurements follow, for r²SCAN+rVV10. The tetragonal phase's energy over the monoclinic's at 0 K, against the heats of that change in hot HfO2 and ZrO2: 28% too high on 2 values (mark 30%); the change is 98% off. This missed our marks. Whether the dopants with which one lab found a high remanent polarisation (Y, La, Sr, Ba, Nd, Sm and Er) favour polar over monoclinic HfO2, at 6.25%, more than those with a low one (Al, Ga, In, Mg, Co and Ni): 42 of 42 pairs go the right way. This met our marks. The order within either group wasn't tested. Which way HfO2's phases move with more Y, Sr, Ba, Mg or Ce, against experiment: 5 of 6 go the right way. This met our marks. The wrong one is Mg's."], "members": [{"member": "n = 0 (Zr32O64)", "r²SCAN+rVV10": 18.0, "r²SCAN": 23.3, "PBEsol": 15.4, "LDA": -4.6, "HSE06": 22.2, "RPA@r²SCAN": 14.2}, {"member": "n = 2 (Zr30Ge2O64)", "r²SCAN+rVV10": -25.4, "r²SCAN": -19.1, "PBEsol": -22.6, "LDA": -42.7, "HSE06": -21.0}], "agreement": {"margin": 2.0, "all methods": {"on_each_member's_sign": {"agree": 1, "disagree": 1}, "on_each_pair's_order": {"agree": 1, "disagree": 0}}, "r²SCAN against r²SCAN+rVV10": {"on_each_member's_sign": {"agree": 2, "disagree": 0}, "on_each_pair's_order": {"agree": 1, "disagree": 0}, "mean_difference": 5.8, "mean_absolute_difference_as_percent_of_the_mean_size": 26.7, "mean_absolute_difference_in_changes_between_members_as_percent_of_their_mean_size": 2.3}, "PBEsol against r²SCAN+rVV10": {"on_each_member's_sign": {"agree": 2, "disagree": 0}, "on_each_pair's_order": {"agree": 1, "disagree": 0}, "mean_difference": 0.1, "mean_absolute_difference_as_percent_of_the_mean_size": 12.4, "mean_absolute_difference_in_changes_between_members_as_percent_of_their_mean_size": 12.4}, "LDA against r²SCAN+rVV10": {"on_each_member's_sign": {"agree": 1, "disagree": 1}, "on_each_pair's_order": {"agree": 1, "disagree": 0}, "mean_difference": -20.0, "mean_absolute_difference_as_percent_of_the_mean_size": 91.9, "mean_absolute_difference_in_changes_between_members_as_percent_of_their_mean_size": 12.2}, "HSE06 against r²SCAN+rVV10": {"on_each_member's_sign": {"agree": 2, "disagree": 0}, "on_each_pair's_order": {"agree": 1, "disagree": 0}, "mean_difference": 4.3, "mean_absolute_difference_as_percent_of_the_mean_size": 19.8, "mean_absolute_difference_in_changes_between_members_as_percent_of_their_mean_size": 0.5}}}, {"quantity": "the best-oriented polar phase's energy over that of the polar phase in the film's named orientation, in meV per formula unit", "methods_and_checks": ["DFT, from structures that the learned potential PET-MAD proposed. Each semilocal functional has its own relaxations, and any other method is a single point on those of r²SCAN+rVV10. A film is a bulk cell, strained from its own composition's stress-free polar phase. This phase takes its lowest orientation on that plane in r²SCAN+rVV10, while the polar one that it's set against isn't turned. The other methods mostly keep that orientation, which needn't be their lowest. The nearest checks against measurements follow, for r²SCAN+rVV10. The tetragonal phase's energy over the monoclinic's at 0 K, against the heats of that change in hot HfO2 and ZrO2: 28% too high on 2 values (mark 30%); the change is 98% off. This missed our marks. Whether the dopants with which one lab found a high remanent polarisation (Y, La, Sr, Ba, Nd, Sm and Er) favour polar over monoclinic HfO2, at 6.25%, more than those with a low one (Al, Ga, In, Mg, Co and Ni): 42 of 42 pairs go the right way. This met our marks. The order within either group wasn't tested. Which way HfO2's phases move with more Y, Sr, Ba, Mg or Ce, against experiment: 5 of 6 go the right way. This met our marks. The wrong one is Mg's."], "members": [{"member": "n = 0 (Zr32O64)", "r²SCAN+rVV10": -23.3, "r²SCAN": -21.9, "PBEsol": -22.2, "LDA": -24.1, "HSE06": -19.8, "RPA@r²SCAN": -14.3}, {"member": "n = 2 (Zr30Ge2O64)", "r²SCAN+rVV10": -9.0, "r²SCAN": -5.3, "PBEsol": -10.3, "LDA": -14.2, "HSE06": -8.4}], "agreement": {"margin": 2.0, "all methods": {"on_each_member's_sign": {"agree": 2, "disagree": 0}, "on_each_pair's_order": {"agree": 1, "disagree": 0}}, "r²SCAN against r²SCAN+rVV10": {"on_each_member's_sign": {"agree": 2, "disagree": 0}, "on_each_pair's_order": {"agree": 1, "disagree": 0}, "mean_difference": 2.55, "mean_absolute_difference_as_percent_of_the_mean_size": 15.8, "mean_absolute_difference_in_changes_between_members_as_percent_of_their_mean_size": 16.1}, "PBEsol against r²SCAN+rVV10": {"on_each_member's_sign": {"agree": 2, "disagree": 0}, "on_each_pair's_order": {"agree": 1, "disagree": 0}, "mean_difference": -0.1, "mean_absolute_difference_as_percent_of_the_mean_size": 7.4, "mean_absolute_difference_in_changes_between_members_as_percent_of_their_mean_size": 16.8}, "LDA against r²SCAN+rVV10": {"on_each_member's_sign": {"agree": 2, "disagree": 0}, "on_each_pair's_order": {"agree": 1, "disagree": 0}, "mean_difference": -3.0, "mean_absolute_difference_as_percent_of_the_mean_size": 18.6, "mean_absolute_difference_in_changes_between_members_as_percent_of_their_mean_size": 30.8}, "HSE06 against r²SCAN+rVV10": {"on_each_member's_sign": {"agree": 2, "disagree": 0}, "on_each_pair's_order": {"agree": 1, "disagree": 0}, "mean_difference": 2.05, "mean_absolute_difference_as_percent_of_the_mean_size": 12.7, "mean_absolute_difference_in_changes_between_members_as_percent_of_their_mean_size": 20.3}}}, {"quantity": "the polar phase's gap, in eV", "methods_and_checks": ["DFT, from structures that the learned potential PET-MAD proposed. Each semilocal functional has its own relaxations, and any other method is a single point on those of r²SCAN+rVV10. A film is a bulk cell, strained from its own composition's stress-free polar phase. The gap counts a defect's level. The nearest checks against measurements follow. The HSE06 gap, against a film of Hf0.5Zr0.5O2: 6% too high on 1 value (mark 10%). This met our marks."], "members": [{"member": "n = 0 (Zr32O64)", "r²SCAN+rVV10": 4.37, "r²SCAN": 4.37, "PBEsol": 3.82, "LDA": 3.86, "HSE06": 5.49, "G₀W₀@r²SCAN": 5.78}, {"member": "n = 2 (Zr30Ge2O64)", "r²SCAN+rVV10": 4.23, "r²SCAN": 4.25, "PBEsol": 3.6, "LDA": 3.62, "HSE06": 5.38}], "agreement": {"margin": 0.03, "all methods": {"on_each_member's_sign": {"agree": 2, "disagree": 0}, "on_each_pair's_order": {"agree": 1, "disagree": 0}}, "r²SCAN against r²SCAN+rVV10": {"on_each_member's_sign": {"agree": 2, "disagree": 0}, "on_each_pair's_order": {"agree": 1, "disagree": 0}, "mean_difference": 0.01, "mean_absolute_difference_as_percent_of_the_mean_size": 0.2, "mean_absolute_difference_in_changes_between_members_as_percent_of_their_mean_size": 14.3}, "PBEsol against r²SCAN+rVV10": {"on_each_member's_sign": {"agree": 2, "disagree": 0}, "on_each_pair's_order": {"agree": 1, "disagree": 0}, "mean_difference": -0.59, "mean_absolute_difference_as_percent_of_the_mean_size": 13.7, "mean_absolute_difference_in_changes_between_members_as_percent_of_their_mean_size": 57.1}, "LDA against r²SCAN+rVV10": {"on_each_member's_sign": {"agree": 2, "disagree": 0}, "on_each_pair's_order": {"agree": 1, "disagree": 0}, "mean_difference": -0.56, "mean_absolute_difference_as_percent_of_the_mean_size": 13.0, "mean_absolute_difference_in_changes_between_members_as_percent_of_their_mean_size": 71.4}, "HSE06 against r²SCAN+rVV10": {"on_each_member's_sign": {"agree": 2, "disagree": 0}, "on_each_pair's_order": {"agree": 1, "disagree": 0}, "mean_difference": 1.13, "mean_absolute_difference_as_percent_of_the_mean_size": 26.4, "mean_absolute_difference_in_changes_between_members_as_percent_of_their_mean_size": 21.4}}}, {"quantity": "the barrier to uniform reversal by the tetragonal structure, in meV per formula unit", "methods_and_checks": ["DFT, from structures that the learned potential PET-MAD proposed. Each semilocal functional has its own relaxations, and any other method is a single point on those of r²SCAN+rVV10. A film is a bulk cell, strained from its own composition's stress-free polar phase. A barrier is its top over the starting state, so it leaves out the larger climb from any lower structure on the way. Barriers have no measured values. The nearest checks against measurements follow, for r²SCAN+rVV10. The steepest slope of a uniform reversal's energy against its polarisation, on the route where it's least, against the coercive fields along c of (111) HfO2 films with Ce, Y or Zr: 7.7 times as large on 5 values (mark 50%). This missed our marks. Films switch by nuclei and moving walls."], "members": [{"member": "n = 0 (Zr32O64)", "r²SCAN+rVV10": 46.6, "r²SCAN": 45.4, "PBEsol": 43.5, "LDA": 38.8, "HSE06": 42.7, "RPA@r²SCAN": 47.1}, {"member": "n = 2 (Zr30Ge2O64)", "r²SCAN+rVV10": 27.5, "r²SCAN": 26.2, "PBEsol": 26.7, "LDA": 24.5, "HSE06": 23.9}], "agreement": {"margin": 2.0, "all methods": {"on_each_member's_sign": {"agree": 2, "disagree": 0}, "on_each_pair's_order": {"agree": 1, "disagree": 0}}, "r²SCAN against r²SCAN+rVV10": {"on_each_member's_sign": {"agree": 2, "disagree": 0}, "on_each_pair's_order": {"agree": 1, "disagree": 0}, "mean_difference": -1.25, "mean_absolute_difference_as_percent_of_the_mean_size": 3.4, "mean_absolute_difference_in_changes_between_members_as_percent_of_their_mean_size": 0.5}, "PBEsol against r²SCAN+rVV10": {"on_each_member's_sign": {"agree": 2, "disagree": 0}, "on_each_pair's_order": {"agree": 1, "disagree": 0}, "mean_difference": -1.95, "mean_absolute_difference_as_percent_of_the_mean_size": 5.3, "mean_absolute_difference_in_changes_between_members_as_percent_of_their_mean_size": 12.0}, "LDA against r²SCAN+rVV10": {"on_each_member's_sign": {"agree": 2, "disagree": 0}, "on_each_pair's_order": {"agree": 1, "disagree": 0}, "mean_difference": -5.4, "mean_absolute_difference_as_percent_of_the_mean_size": 14.6, "mean_absolute_difference_in_changes_between_members_as_percent_of_their_mean_size": 25.1}, "HSE06 against r²SCAN+rVV10": {"on_each_member's_sign": {"agree": 2, "disagree": 0}, "on_each_pair's_order": {"agree": 1, "disagree": 0}, "mean_difference": -3.75, "mean_absolute_difference_as_percent_of_the_mean_size": 10.1, "mean_absolute_difference_in_changes_between_members_as_percent_of_their_mean_size": 1.6}}}, {"quantity": "the barrier to uniform reversal across the cation planes, in meV per formula unit", "methods_and_checks": ["DFT, from structures that the learned potential PET-MAD proposed. Each semilocal functional has its own relaxations, and any other method is a single point on those of r²SCAN+rVV10. A film is a bulk cell, strained from its own composition's stress-free polar phase. A barrier is its top over the starting state, so it leaves out the larger climb from any lower structure on the way. Barriers have no measured values. The nearest checks against measurements follow, for r²SCAN+rVV10. The steepest slope of a uniform reversal's energy against its polarisation, on the route where it's least, against the coercive fields along c of (111) HfO2 films with Ce, Y or Zr: 7.7 times as large on 5 values (mark 50%). This missed our marks. Films switch by nuclei and moving walls."], "members": [{"member": "n = 0 (Zr32O64)", "note": "Its own record lists a doubt. In LDA the band across the cation planes settled on another way than in r²SCAN+rVV10, so its top (114.5 meV per formula unit) isn't counted as this route's barrier.", "r²SCAN+rVV10": 123.2, "r²SCAN": 132.4, "PBEsol": 130.0, "HSE06": 152.2, "RPA@r²SCAN": 143.8}, {"member": "n = 2 (Zr30Ge2O64)", "r²SCAN+rVV10": 120.1, "r²SCAN": 135.2, "PBEsol": 121.3, "LDA": 115.8, "HSE06": 155.8}], "agreement": {"margin": 2.0, "all methods": {"on_each_member's_sign": {"agree": 2, "disagree": 0}, "on_each_pair's_order": {"agree": 0, "disagree": 1}}, "r²SCAN against r²SCAN+rVV10": {"on_each_member's_sign": {"agree": 2, "disagree": 0}, "on_each_pair's_order": {"agree": 0, "disagree": 1}, "mean_difference": 12.1, "mean_absolute_difference_as_percent_of_the_mean_size": 10.0, "mean_absolute_difference_in_changes_between_members_as_percent_of_their_mean_size": 190.3}, "PBEsol against r²SCAN+rVV10": {"on_each_member's_sign": {"agree": 2, "disagree": 0}, "on_each_pair's_order": {"agree": 1, "disagree": 0}, "mean_difference": 4.0, "mean_absolute_difference_as_percent_of_the_mean_size": 3.3, "mean_absolute_difference_in_changes_between_members_as_percent_of_their_mean_size": 180.6}, "HSE06 against r²SCAN+rVV10": {"on_each_member's_sign": {"agree": 2, "disagree": 0}, "on_each_pair's_order": {"agree": 0, "disagree": 1}, "mean_difference": 32.4, "mean_absolute_difference_as_percent_of_the_mean_size": 26.6, "mean_absolute_difference_in_changes_between_members_as_percent_of_their_mean_size": 216.1}}}, {"quantity": "the barrier on the lowest free path found, in meV per formula unit", "methods_and_checks": ["DFT, from structures that the learned potential PET-MAD proposed. Each semilocal functional has its own relaxations, and any other method is a single point on those of r²SCAN+rVV10. A film is a bulk cell, strained from its own composition's stress-free polar phase. A barrier is its top over the starting state, so it leaves out the larger climb from any lower structure on the way. On a free path the rows of atoms needn't reverse in step, so its barrier depends on the cell's size. The main method is r²SCAN+rVV10. The other methods have only the saddle that is highest in the main one. Barriers have no measured values. The nearest checks against measurements follow, for r²SCAN+rVV10. The steepest slope of a uniform reversal's energy against its polarisation, on the route where it's least, against the coercive fields along c of (111) HfO2 films with Ce, Y or Zr: 7.7 times as large on 5 values (mark 50%). This missed our marks. Films switch by nuclei and moving walls."], "members": [{"member": "n = 0 (Zr32O64)", "note": "Its own record lists a doubt. In PET-MAD the free path passes through a structure 31 meV per formula unit below both polar states. The barrier that is given counts from the start, and the climb out of that structure is larger.", "r²SCAN+rVV10": 27.7, "r²SCAN": 27.8, "PBEsol": 25.8, "LDA": 29.5, "HSE06": 31.3}, {"member": "n = 2 (Zr30Ge2O64)", "note": "Its own record lists a doubt. In PET-MAD the free path passes through a structure 22 meV per formula unit below both polar states. The barrier that is given counts from the start, and the climb out of that structure is larger. On the free path HSE06 has only a point at the r²SCAN+rVV10 top, and is much lower there. Its own top may lie elsewhere on that path and be higher.", "r²SCAN+rVV10": 7.5, "r²SCAN": 6.9, "PBEsol": 8.8, "LDA": 5.6, "HSE06": 4.8}], "agreement": {"margin": 2.0, "all methods": {"on_each_member's_sign": {"agree": 2, "disagree": 0}, "on_each_pair's_order": {"agree": 1, "disagree": 0}}, "r²SCAN against r²SCAN+rVV10": {"on_each_member's_sign": {"agree": 2, "disagree": 0}, "on_each_pair's_order": {"agree": 1, "disagree": 0}, "mean_difference": -0.25, "mean_absolute_difference_as_percent_of_the_mean_size": 2.0, "mean_absolute_difference_in_changes_between_members_as_percent_of_their_mean_size": 3.5}, "PBEsol against r²SCAN+rVV10": {"on_each_member's_sign": {"agree": 2, "disagree": 0}, "on_each_pair's_order": {"agree": 1, "disagree": 0}, "mean_difference": -0.3, "mean_absolute_difference_as_percent_of_the_mean_size": 9.1, "mean_absolute_difference_in_changes_between_members_as_percent_of_their_mean_size": 15.8}, "LDA against r²SCAN+rVV10": {"on_each_member's_sign": {"agree": 2, "disagree": 0}, "on_each_pair's_order": {"agree": 1, "disagree": 0}, "mean_difference": -0.05, "mean_absolute_difference_as_percent_of_the_mean_size": 10.5, "mean_absolute_difference_in_changes_between_members_as_percent_of_their_mean_size": 18.3}, "HSE06 against r²SCAN+rVV10": {"on_each_member's_sign": {"agree": 2, "disagree": 0}, "on_each_pair's_order": {"agree": 1, "disagree": 0}, "mean_difference": 0.45, "mean_absolute_difference_as_percent_of_the_mean_size": 17.9, "mean_absolute_difference_in_changes_between_members_as_percent_of_their_mean_size": 31.2}}}, {"quantity": "the polarisation that reverses by the tetragonal structure, in μC/cm²", "methods_and_checks": ["DFT, from structures that the learned potential PET-MAD proposed. Each semilocal functional has its own relaxations, and any other method is a single point on those of r²SCAN+rVV10. A film is a bulk cell, strained from its own composition's stress-free polar phase. The nearest checks against measurements follow, for r²SCAN+rVV10. The polarisation by the tetragonal route, against spontaneous ones inferred from Y-doped HfO2 films: 12% off on 3 values (mark 20%). This met our marks. That polarisation, against √3 times the remanent one of (111) HfO2 films with Ce, Y or Zr: 2.1 times as large on 5 values (mark 20%); the changes are 46% off; 2 of 2 go the right way. This missed our marks. A remanent value counts only the part of a film that is polar and switches."], "members": [{"member": "n = 0 (Zr32O64)", "r²SCAN+rVV10": 60.7, "r²SCAN": 59.1, "PBEsol": 61.0, "LDA": 62.0}, {"member": "n = 2 (Zr30Ge2O64)", "r²SCAN+rVV10": 51.7, "r²SCAN": 49.4, "PBEsol": 52.7, "LDA": 54.2}], "agreement": {"margin": 0.3, "all methods": {"on_each_member's_sign": {"agree": 2, "disagree": 0}, "on_each_pair's_order": {"agree": 1, "disagree": 0}}, "r²SCAN against r²SCAN+rVV10": {"on_each_member's_sign": {"agree": 2, "disagree": 0}, "on_each_pair's_order": {"agree": 1, "disagree": 0}, "mean_difference": -1.95, "mean_absolute_difference_as_percent_of_the_mean_size": 3.5, "mean_absolute_difference_in_changes_between_members_as_percent_of_their_mean_size": 7.8}, "PBEsol against r²SCAN+rVV10": {"on_each_member's_sign": {"agree": 2, "disagree": 0}, "on_each_pair's_order": {"agree": 1, "disagree": 0}, "mean_difference": 0.65, "mean_absolute_difference_as_percent_of_the_mean_size": 1.2, "mean_absolute_difference_in_changes_between_members_as_percent_of_their_mean_size": 7.8}, "LDA against r²SCAN+rVV10": {"on_each_member's_sign": {"agree": 2, "disagree": 0}, "on_each_pair's_order": {"agree": 1, "disagree": 0}, "mean_difference": 1.9, "mean_absolute_difference_as_percent_of_the_mean_size": 3.4, "mean_absolute_difference_in_changes_between_members_as_percent_of_their_mean_size": 13.3}}}, {"quantity": "the polarisation that reverses across the cation planes, in μC/cm²", "methods_and_checks": ["DFT, from structures that the learned potential PET-MAD proposed. Each semilocal functional has its own relaxations, and any other method is a single point on those of r²SCAN+rVV10. A film is a bulk cell, strained from its own composition's stress-free polar phase. The nearest checks against measurements follow, for r²SCAN+rVV10. The polarisation by the tetragonal route, against spontaneous ones inferred from Y-doped HfO2 films: 12% off on 3 values (mark 20%). This met our marks. That polarisation, against √3 times the remanent one of (111) HfO2 films with Ce, Y or Zr: 2.1 times as large on 5 values (mark 20%); the changes are 46% off; 2 of 2 go the right way. This missed our marks. A remanent value counts only the part of a film that is polar and switches."], "members": [{"member": "n = 0 (Zr32O64)", "r²SCAN+rVV10": 64.4, "r²SCAN": 65.3, "PBEsol": 64.7, "LDA": 65.6}, {"member": "n = 2 (Zr30Ge2O64)", "r²SCAN+rVV10": 73.9, "r²SCAN": 75.4, "PBEsol": 73.4, "LDA": 74.1}], "agreement": {"margin": 0.3, "all methods": {"on_each_member's_sign": {"agree": 2, "disagree": 0}, "on_each_pair's_order": {"agree": 1, "disagree": 0}}, "r²SCAN against r²SCAN+rVV10": {"on_each_member's_sign": {"agree": 2, "disagree": 0}, "on_each_pair's_order": {"agree": 1, "disagree": 0}, "mean_difference": 1.2, "mean_absolute_difference_as_percent_of_the_mean_size": 1.7, "mean_absolute_difference_in_changes_between_members_as_percent_of_their_mean_size": 6.3}, "PBEsol against r²SCAN+rVV10": {"on_each_member's_sign": {"agree": 2, "disagree": 0}, "on_each_pair's_order": {"agree": 1, "disagree": 0}, "mean_difference": -0.1, "mean_absolute_difference_as_percent_of_the_mean_size": 0.6, "mean_absolute_difference_in_changes_between_members_as_percent_of_their_mean_size": 8.4}, "LDA against r²SCAN+rVV10": {"on_each_member's_sign": {"agree": 2, "disagree": 0}, "on_each_pair's_order": {"agree": 1, "disagree": 0}, "mean_difference": 0.7, "mean_absolute_difference_as_percent_of_the_mean_size": 1.0, "mean_absolute_difference_in_changes_between_members_as_percent_of_their_mean_size": 10.5}}}]}